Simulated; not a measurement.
{"formula": "YAg2Al5", "space_group": "Immm", "property": "electric field gradients and quadrupole couplings", "method": {"name": "r²SCAN", "program": "dft", "known_error": "In our tests on 74 crystals, 83 quadrupole couplings of various elements lay typically 10% from the measured ones, and within 25% four times in five, though small ones can be far off."}, "notes": ["The gradients are for atoms at rest. Vzz is the tensor's principal value of largest size. A coupling is the size of eQVzz/h, for the isotope's tabulated quadrupole moment Q (Stone, IAEA, INDC(NDS)-0833, 2021). A site's number counts its element's sites in the structure's order."], "caution": "Some of these results are doubtful; see the notes after them.", "structure": {"cell": {"a": 4.04, "b": 7.443, "c": 9.933}, "sites": [["Y", "2a", 0, 0, 0], ["Ag", "4j", 0.5, 0, 0.2405], ["Al", "2d", 0.5, 0, 0.5], ["Al", "8l", 0, 0.186, 0.3594]], "relaxed_in": "r²SCAN", "starting_structure": "a guess, made by putting other elements into a known structure and scaling its cell"}, "values": {"sites": {"Y": {"Vzz_1e21_V_per_m2": 5.85, "asymmetry": 0.38}, "Ag": {"Vzz_1e21_V_per_m2": 1.48, "asymmetry": 0.07}, "Al1": {"Vzz_1e21_V_per_m2": -1.09, "asymmetry": 0.07, "Vzz_axis": "along c (towards a neighbouring Ag)", "isotope": "27Al", "quadrupole_coupling_size_MHz": 3.86, "highest_NQR_line_MHz": 1.16}, "Al2": {"Vzz_1e21_V_per_m2": -1.59, "asymmetry": 0.06, "Vzz_axis": "along b (towards a neighbouring Al)", "isotope": "27Al", "quadrupole_coupling_size_MHz": 5.63, "highest_NQR_line_MHz": 1.69}}}, "ground_state": {"method": "r²SCAN", "program": "dft", "energy_above_hull_meV_per_atom": 58, "magnetic_order": "none"}, "notes_on_the_results": {"notes": ["By Löwdin's projections, Al1's p orbital along the axis of Vzz holds 0.87 electrons, and the two across it 0.75 each on average; Al2's p orbital along the axis of Vzz holds 0.87 electrons, and the two across it 0.75 each on average. These counts move charge from anions to cations, so they compare only between sites with like neighbours, and to about 0.03 electron. In our tests an imbalance of under 0.2 electron followed the gradient poorly.", "At Y and Ag, a coarser mesh of k-points may change the gradient by up to a quarter, or by 0.04 × 10²¹ V/m² where it is small."]}, "run_times": {"this_property": ["r²SCAN single point with electric field gradients, 2 runs (8 atoms): 8 s (1,536 k-points) and 14 s (2,880 k-points) on 16 vCPUs (AMD EPYC).", "r²SCAN single point (8 atoms, 576 k-points): 16 s on 4 vCPUs (AMD EPYC).", "Together these used 6.9 vCPU-minutes."]}}